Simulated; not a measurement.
{"material": "amorphous Si₅₈Al₄₂ oxynitride with 41% N", "family": "silicate glasses and oxynitrides", "design": {"base": "Al", "second": "Si", "second_percent": 58, "third": null, "third_percent": 0, "fourth": null, "fourth_percent": 0, "nitrogen": 41}, "nominal_atomic_percent": {"Al": 16.9, "N": 24.5, "O": 35.26, "Si": 23.34}, "method": "One cell of this glass, which learned potentials quenched from the melt and DFT then relaxed. One cell's values scatter about the glass's. Springs kept the hot anions from pairing. So fast a quench leaves more disorder than a real glass has, and the composition may really crystallise or unmix. VASP then calculated the cells in r²SCAN+rVV10 at one k-point, without spin. A cell counts as relaxed if no force is over 0.15 eV/Å. A learned potential proposes how the ions follow a strain or a field, and directions in which it slides are pinned. That can leave one cell's modulus a fifth too high. The moduli are Voigt's averages, an upper bound. Neighbours are counted within 1.32 times the cation's usual distance to its three nearest anions, and their means are over the cations. The mean bond length averages each kind of bond's median. The formation energy is from the elements' crystals and molecules, whose runs had their own cutoff and k-meshes, with no correction. The electrons' responses are plain r²SCAN's. The spectrum is of independent electrons on a finer mesh, with the empty bands raised by HSE06's shift. Tauc's line is fitted where α is 30,000 to 200,000 per cm, and no gap is given where it ends well below the cells' lowest transitions. The index is at 633 nm, from ε∞ in a finite field, with that spectrum's dispersion.", "check_against_measurements": {"summary": "Against measurements on dense films and bulk glasses of oxides and oxynitrides, this method's mean error, and its root-mean-square error in a change, were: density 1% low and 5% (45 cases); Young's modulus 18% low and 21% (29 cases); index 1% high and 3% (34 cases); dielectric constant κ 3% low and 37% (76 cases); Tauc gap 13% low and 23% (31 cases, and 1 with no value). Over amorphous materials of all sorts, they were 1% high and 2% for 50 bond lengths, and 1% high and 13% for 53 coordination numbers. No formation energy or thermal conductivity was compared.", "properties": {"density": {"bar": "met", "least_change_taken_as_resolved": "12%"}, "Young's modulus": {"bar": "missed, with an error in a change of 21% (23% among films), against a bar of 11% and 64% for predicting no change", "least_change_taken_as_resolved": "26%"}, "refractive index": {"bar": "missed, with an error in a change of 4.1% among films, against a bar of 3.5% and 19% for predicting no change", "least_change_taken_as_resolved": "7%"}, "dielectric constant κ": {"bar": "missed, with an error in a change of 37% (45% among films), against a bar of 15% and 90% for predicting no change", "least_change_taken_as_resolved": "57%"}, "Tauc gap": {"bar": "missed, with an error in a change of 23%, against a bar of 9% and 39% for predicting no change", "least_change_taken_as_resolved": "26%"}, "mean bond length": {"bar": "missed, with an error in a change of 2.7% among films, against a bar of 2% and 22% for predicting no change", "least_change_taken_as_resolved": "4%"}, "mean coordination number": {"bar": "missed, with an error in a change of 13% (15% among films), against a bar of 10% and 69% for predicting no change", "least_change_taken_as_resolved": "17%"}}}, "atoms_in_the_cell": {"Al": 17, "N": 25, "O": 36, "Si": 24}, "density_g_per_cm3": 2.892, "youngs_modulus_gpa": 173.72, "mean_coordination": 4.146, "mean_bond_length_angstrom": 1.753, "formation_energy_ev_per_atom": -2.229, "static_dielectric_constant": 7.038, "refractive_index": 1.773, "tauc_gap_ev": 5.255, "bulk_modulus_gpa": 120.578, "shear_modulus_gpa": 68.943, "electronic_dielectric_constant": 3.08, "hse06_gap_between_levels_at_gamma_ev": 4.582, "failures": [], "structure_from_the_learned_potential": {"cubic_cell_side_angstrom": 10.588, "positions_angstrom": {"Al": [[0.787, 9.049, 6.121], [6.522, 3.243, 4.157], [7.939, 5.345, 0.044], [2.622, 10.465, 0.062], [0.42, 9.8, 9.053], [9.034, 8.018, 9.077], [2.688, 1.474, 3.162], [10.541, 10.546, 3.621], [8.551, 2.978, 9.613], [6.249, 9.484, 6.814], [4.129, 0.011, 5.543], [2.689, 2.651, 0.058], [3.837, 8.271, 1.271], [6.726, 5.627, 2.911], [10.576, 4.445, 1.137], [4.271, 1.557, 8.061], [10.236, 5.771, 6.844]], "N": [[2.686, 4.627, 6.474], [8.965, 2.11, 7.875], [8.721, 10.485, 3.614], [6.534, 1.436, 4.172], [6.347, 9.522, 2.903], [9.0, 1.574, 0.122], [0.366, 8.972, 4.41], [3.852, 1.32, 9.857], [0.149, 8.076, 9.555], [3.968, 8.27, 3.084], [4.663, 10.288, 7.452], [3.249, 3.151, 3.717], [6.974, 3.911, 10.069], [8.776, 9.952, 8.991], [0.106, 6.346, 1.193], [9.709, 4.363, 5.744], [7.914, 6.059, 1.661], [3.444, 4.099, 0.961], [7.724, 10.521, 6.387], [5.404, 2.95, 7.938], [0.91, 7.031, 6.129], [3.492, 1.856, 6.137], [6.536, 5.185, 7.605], [2.356, 10.065, 6.289], [9.674, 6.398, 3.87]], "O": [[3.925, 5.631, 3.091], [4.478, 5.138, 9.316], [9.233, 1.742, 5.205], [3.576, 6.857, 5.287], [4.447, 6.765, 0.708], [5.7, 4.055, 2.733], [1.042, 2.347, 6.814], [9.141, 8.368, 2.261], [4.37, 9.748, 0.445], [6.556, 7.959, 7.512], [0.201, 0.732, 2.117], [4.109, 0.435, 3.746], [5.189, 3.937, 5.361], [9.435, 4.376, 10.345], [2.171, 6.165, 10.171], [0.506, 4.811, 8.014], [2.672, 1.178, 1.446], [6.499, 0.622, 9.837], [8.919, 6.883, 7.421], [3.116, 7.657, 7.559], [7.748, 6.796, 9.5], [7.842, 9.832, 0.903], [10.107, 3.98, 2.803], [2.396, 3.146, 8.905], [0.855, 0.459, 10.25], [10.49, 10.184, 7.26], [7.76, 4.496, 3.905], [6.277, 6.975, 3.927], [2.313, 9.728, 8.932], [1.391, 1.045, 4.422], [7.366, 3.138, 5.961], [1.67, 6.742, 3.478], [2.118, 8.546, 0.758], [5.312, 9.192, 5.271], [0.839, 2.884, 0.629], [5.517, 1.233, 1.615]], "Si": [[3.239, 6.912, 3.708], [3.552, 3.475, 5.39], [0.434, 7.305, 4.364], [5.658, 0.509, 3.057], [3.619, 5.558, 0.034], [1.094, 7.288, 0.147], [7.312, 6.62, 7.865], [1.886, 1.206, 6.015], [9.416, 4.717, 4.074], [2.582, 6.461, 6.482], [5.131, 0.627, 0.143], [5.502, 8.372, 3.805], [7.964, 0.707, 4.843], [6.13, 3.822, 6.735], [3.226, 9.313, 7.656], [1.637, 3.741, 7.636], [8.042, 0.246, 10.292], [8.023, 9.51, 2.474], [9.35, 6.78, 2.171], [8.9, 0.355, 7.561], [10.582, 1.438, 0.714], [9.016, 2.91, 6.334], [4.016, 4.139, 2.543], [5.773, 4.241, 9.003]]}}, "structure_relaxed_by_dft": {"cubic_cell_side_angstrom": 10.573, "positions_angstrom": {"Al": [[0.79, 9.034, 6.117], [6.519, 3.235, 4.146], [7.927, 5.336, 0.047], [2.62, 10.449, 0.058], [0.415, 9.796, 9.043], [9.018, 8.01, 9.06], [2.661, 1.469, 3.15], [10.524, 10.538, 3.63], [8.538, 2.971, 9.609], [6.24, 9.475, 6.812], [4.126, 0.008, 5.528], [2.683, 2.642, 0.057], [3.84, 8.26, 1.269], [6.71, 5.616, 2.911], [10.567, 4.439, 1.138], [4.277, 1.544, 8.037], [10.217, 5.773, 6.835]], "N": [[2.672, 4.616, 6.476], [8.952, 2.116, 7.874], [8.705, 10.478, 3.599], [6.518, 1.429, 4.168], [6.331, 9.506, 2.883], [8.978, 1.571, 0.147], [0.386, 8.964, 4.398], [3.846, 1.32, 9.831], [0.148, 8.065, 9.535], [3.952, 8.266, 3.089], [4.662, 10.275, 7.449], [3.23, 3.149, 3.71], [6.96, 3.902, 10.063], [8.777, 9.941, 8.977], [0.114, 6.334, 1.194], [9.703, 4.355, 5.74], [7.898, 6.058, 1.662], [3.44, 4.098, 0.951], [7.711, 10.507, 6.381], [5.399, 2.944, 7.91], [0.914, 7.022, 6.125], [3.49, 1.85, 6.136], [6.539, 5.174, 7.589], [2.354, 10.052, 6.289], [9.655, 6.391, 3.872]], "O": [[3.936, 5.629, 3.076], [4.468, 5.134, 9.281], [9.227, 1.728, 5.208], [3.584, 6.825, 5.286], [4.455, 6.757, 0.697], [5.692, 4.038, 2.725], [1.037, 2.339, 6.817], [9.149, 8.362, 2.262], [4.374, 9.73, 0.437], [6.538, 7.957, 7.519], [0.225, 0.718, 2.12], [4.091, 0.436, 3.736], [5.176, 3.934, 5.342], [9.422, 4.369, 10.338], [2.174, 6.168, 10.141], [0.479, 4.805, 8.01], [2.677, 1.181, 1.433], [6.495, 0.62, 9.816], [8.905, 6.886, 7.406], [3.112, 7.649, 7.553], [7.74, 6.784, 9.489], [7.834, 9.785, 0.883], [10.102, 3.967, 2.804], [2.365, 3.154, 8.915], [0.853, 0.467, 10.233], [10.481, 10.191, 7.239], [7.753, 4.487, 3.891], [6.268, 6.962, 3.939], [2.308, 9.721, 8.921], [1.383, 1.048, 4.429], [7.361, 3.137, 5.942], [1.669, 6.709, 3.488], [2.117, 8.54, 0.759], [5.31, 9.183, 5.264], [0.837, 2.882, 0.636], [5.511, 1.238, 1.603]], "Si": [[3.238, 6.897, 3.709], [3.534, 3.47, 5.385], [0.433, 7.298, 4.357], [5.644, 0.508, 3.045], [3.617, 5.55, 0.022], [1.088, 7.281, 0.141], [7.296, 6.615, 7.853], [1.887, 1.196, 6.022], [9.408, 4.709, 4.072], [2.582, 6.446, 6.482], [5.122, 0.631, 0.131], [5.494, 8.361, 3.799], [7.948, 0.701, 4.837], [6.122, 3.821, 6.712], [3.229, 9.304, 7.65], [1.621, 3.739, 7.64], [8.035, 0.239, 10.28], [8.013, 9.493, 2.462], [9.337, 6.772, 2.166], [8.891, 0.364, 7.55], [10.566, 1.437, 0.724], [9.012, 2.907, 6.331], [4.007, 4.132, 2.534], [5.767, 4.228, 8.987]]}}, "run_times": ["melt and quench on the learned potential PET-MAD-S 1.6 (with VASP's single points, to correct its pressure), 6 runs (99 to 102 atoms): 6,452 to 9,748 s each on 4 vCPUs (AMD EPYC).", "r²SCAN+rVV10 relaxation in VASP, 6 runs (99 to 102 atoms): 203 to 443 s each on 16 vCPUs (AMD EPYC, Intel Xeon).", "r²SCAN response to a field in VASP, 4 runs (102 atoms): 734 to 1,423 s each on 16 vCPUs (AMD EPYC).", "r²SCAN+rVV10 force constants in VASP, 4 runs (102 atoms): 336 to 606 s each on 16 vCPUs (AMD EPYC, Intel Xeon).", "r²SCAN+rVV10 elastic constants in VASP, 6 runs (99 to 102 atoms): 477 to 2,175 s each on 16 vCPUs (AMD EPYC, Intel Xeon).", "HSE06 levels in VASP, 4 runs (102 atoms): 118 to 189 s each on 16 vCPUs (AMD EPYC).", "r²SCAN optical spectrum in VASP, 4 runs (102 atoms): 451 to 696 s each on 16 vCPUs (AMD EPYC)."]}